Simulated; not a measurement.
{"formula": "MnNiCuGa", "space_group": "F-43m", "property": "relaxed structure and formation energy", "method": {"name": "r²SCAN", "program": "dft", "known_error": "On magnetic metals in our tests, it missed measured formation enthalpies by 0.08 eV per atom and volumes by 2% on average. Its competing phases and elements may have used any of our builds. Put on one zero, their energies agreed within 0.13 meV per atom in nine of ten, but about one magnetic run in fifty ended in another state."}, "notes": ["A learned potential took the relaxation's first steps, and DFT finished it. No distortion of lower symmetry was looked for, except any that an order of spins or orbitals brings, so the crystal may be unstable against one.", "The hull is built from a list of measured and predicted phases of these elements, in the same method. Most of those were relaxed by a learned potential and then loosely by DFT, which in a few left the potential's cell as it was.", "In our tests the cohesive energies of 22 transition metals missed by 0.4 eV per atom on average, and a compound carries its elements' errors in proportion.", "The states at the Fermi level are averaged over about 0.1 eV.", "Our list of phases has no other structure of this formula, so none was compared.", "r²SCAN can give a metal moments that are too large, or that the real one lacks, and can choose the wrong order."], "values": {"formation_energy_eV_per_atom": -0.195, "energy_above_hull_meV_per_atom": 93, "cohesive_energy_eV_per_atom": 3.85, "band_gap_eV": 0.0, "states_at_fermi_level_per_eV_per_atom": 0.37, "unenhanced_sommerfeld_coefficient_mJ_per_K2_per_mol_of_atoms": 0.88, "density_g_per_cm3": 8.29, "volume_Å3_per_atom": 12.37, "magnetic_order": "ferromagnetic", "kind_of_order_is_decided_in_this_method": true, "net_moment_μB_per_formula_unit": 3.8, "dimensions_of_bonding": 3, "is_polar": false, "nearest_neighbours_Å": {"Mn–Cu": 2.52, "Mn–Ga": 2.52, "Ni–Cu": 2.52}, "neighbours": {"Mn": "4 Cu at 2.52 Å, 4 Ga at 2.52 Å and 6 Ni at 2.91 Å", "Ni": "4 Cu at 2.52 Å, 4 Ga at 2.52 Å and 6 Mn at 2.91 Å", "Cu": "4 Mn at 2.52 Å, 4 Ni at 2.52 Å and 6 Ga at 2.91 Å", "Ga": "4 Mn at 2.52 Å, 4 Ni at 2.52 Å and 6 Cu at 2.91 Å"}, "lowest_mixture_of_other_formulas": [{"formula": "Mn2Cu3Ga", "space_group": "R-3m", "share_of_atoms": 0.443, "formation_energy_eV_per_atom": -0.174, "structure_is_from": "the Materials Project"}, {"formula": "Ni2MnGa", "space_group": "I4/mmm", "share_of_atoms": 0.409, "formation_energy_eV_per_atom": -0.391, "structure_is_from": "the Materials Project"}, {"formula": "Ni2Ga3", "space_group": "P-3m1", "share_of_atoms": 0.114, "formation_energy_eV_per_atom": -0.426, "structure_is_from": "the Materials Project"}, {"formula": "Cu5Ga", "space_group": "P-62m", "share_of_atoms": 0.034, "formation_energy_eV_per_atom": -0.075, "structure_is_by_analogy": true}], "energy_above_that_mixture_meV_per_atom": 93}, "structure": {"cell": {"a": 5.827}, "sites": [["Mn", "4a", 0, 0, 0], ["Ni", "4b", 0.5, 0.5, 0.5], ["Cu", "4c", 0.25, 0.25, 0.25], ["Ga", "4d", 0.75, 0.75, 0.75]], "relaxed_in": "r²SCAN", "before_relaxation": {"source": "a calculated one from the Open Quantum Materials Database", "space_group": "F-43m", "cell": {"a": 5.837}, "sites": [["Mn", "4a", 0, 0, 0], ["Ni", "4b", 0.5, 0.5, 0.5], ["Cu", "4c", 0.25, 0.25, 0.25], ["Ga", "4d", 0.75, 0.75, 0.75]]}}, "notes_on_the_results": {"notes": ["The formation energy is relative to antiferromagnetic δ-Mn (lower in r²SCAN than its usual form), ferromagnetic fcc Ni, fcc Cu and α-Ga."]}, "run_times": {"relaxation_and_ground_state": ["The learned potential PET-OMat, first guess at the structure, which DFT may not use (4 atoms): 11 s on 4 vCPUs (AMD EPYC).", "r²SCAN single point, 8 runs (spin-polarised): from 8 s (4 atoms, 6×6×6 k-mesh) to 66 s (16 atoms, 216 k-points, light settings) on 4 vCPUs (Intel Xeon), summing to 3.0 min.", "r²SCAN single point (16 atoms, 256 k-points, spin-polarised, light settings): 20 s on 16 vCPUs (Intel Xeon).", "r²SCAN relaxation (4 atoms, 9×9×9 k-mesh, spin-polarised, 4 steps): 14 s on 4 vCPUs (Intel Xeon).", "r²SCAN relaxation, 2 runs (spin-polarised, 5 steps): 13 s (8 atoms, 500 k-points) and 17 s (4 atoms, 16×16×16 k-mesh) on 16 vCPUs (Intel Xeon).", "r²SCAN single point with band energies (4 atoms, 16×16×16 k-mesh, bands at 145 k-points, spin-polarised): 19 s on 4 vCPUs (Intel Xeon).", "Together these used 28 vCPU-minutes."]}}